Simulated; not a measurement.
{"formula": "SrCoCmO4", "space_group": "I4mm", "property": "magnetic ground state among collinear orders", "method": {"name": "r²SCAN+U (U = 2.3 eV on Co)", "program": "dft", "known_error": "On oxides and halides with a U in our tests, it told rightly whether a magnet has a net moment or is an antiferromagnet in 158 of 184, missed measured ordered moments by 0.3 μB on average, and gave an order to 10 of 11 that really have none."}, "notes": ["The moments are spins alone, and a site's is that within a sphere whose radius is about 0.4 of its atom's shortest bond.", "The values with spin–orbit coupling rest on a further run, with no atom moved and the spins started along c. All the others leave it out.", "Nearly all the compounds of Cm from which the hull is built are copies of like elements' compounds, so a missing competing phase is likelier than usual.", "In our tests on oxides, the gap in r²SCAN with a U missed measured ones by 0.5 eV on average, and was about as often too wide as too narrow.", "With spin–orbit coupling a gap in r²SCAN+U is usually too narrow, so it needn't be nearer the real one than the gap without."], "caution": "Some of these results are doubtful; see the notes after them.", "structure": {"cell": {"a": 3.769, "c": 12.173}, "sites": [["Sr", "2a", 0, 0, 0], ["Co", "2a", 0, 0, 0.3614], ["Cm", "2a", 0, 0, 0.7194], ["O", "2a", 0, 0, 0.1983], ["O", "2a", 0, 0, 0.5262], ["O", "4b", 0, 0.5, 0.3493]], "relaxed_in": "r²SCAN+U (U = 2.3 eV on Co)", "starting_structure": "a guess, made by putting other elements into another crystal's structure, with its cell estimated from like compounds, by learned potentials and a fit to DFT's volumes"}, "values": {"magnetic_order": "antiferromagnetic", "kind_of_order_is_decided_in_this_method": true, "net_moment_μB_per_formula_unit": 0.0, "site_moments_μB": {"Cm": [6.4, -6.4]}, "with_spin_orbit": {"sizes_of_spin_moments_μB": {"Cm": 6.22}}, "without_it_on_the_same_k_points": {"sizes_of_spin_moments_μB": {"Cm": 6.4}}, "list_of_orders": [{"order": "the ground state's order (spins opposed in all of the Cm–Cm pairs at 3.77 Å, none at 5.33 Å and half at 6.64 Å)", "energy_meV_per_magnetic_atom": -10.8}, {"order": "spins opposed in half of the Cm–Cm pairs at 3.77 Å, all at 5.33 Å and half at 6.64 Å", "energy_meV_per_magnetic_atom": -5.7}, {"order": "spins opposed in none of the Cm–Cm pairs at 3.77 Å, none at 5.33 Å and all at 6.64 Å", "energy_meV_per_magnetic_atom": -0.3}, {"order": "parallel spins", "energy_meV_per_magnetic_atom": 0}]}, "ground_state": {"method": "r²SCAN+U", "program": "dft", "energy_above_hull_meV_per_atom": 0}, "notes_on_the_results": {"notes": ["By their coarse meshes of k-points, the list's energies can be several meV off.", "One compound that might be among its lowest competing phases, Co₃Cm₄O₁₀ (structure by analogy, space group P2_1/c, with 68 atoms in its primitive cell), went uncalculated, so the energy above the hull may be too low.", "Spins are opposed in all of the Cm–Cm pairs at 3.77 Å and in none at 5.33 Å. The spins form alternating (110) layers, 2.7 Å apart. The pairs that O bridges at over 140° are Cm–O–Cm at 5.33 Å (169°), all parallel.", "This is the lowest state found from ten collinear starts. The list's distances and energies, per Cm, are from rougher runs with fewer k-points, on the structure relaxed from parallel spins. With the two compared states relaxed and with the full k-points, this state lies 34 meV per Cm below parallel spins.", "A run that starts from free atoms' orbitals, with high parallel spins, ends instead in a metal. Before DFT's relaxation, which may have begun from a structure that a learned potential had relaxed, that lies 47 meV per atom above the lowest state that a search of the orbitals finds."]}}